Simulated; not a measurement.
{"formula": "ZrSiO4", "space_group": "I4_1/amd", "property": "a dopant's or impurity's charge states, levels and formation energy", "of": {"defect": "Al on Zr's site"}, "series": ["Guests on Zr's site in ZrSiO4 (I4_1/amd)", "Al on Zr's site in different crystals"], "results": {"r²SCAN": {"method": {"name": "r²SCAN supercell at one k-point, searched from several starting structures in PBEsol, corrected for its size, and set against HSE06's band edges, with the energies of the states that are stable or nearly so from a larger supercell of 252 atoms", "program": "VASP 6.6.1 for the supercells and the alignment of the band edges, and our DFT code for the host's permittivities, gap in HSE06 and competing phases, with our own scripts for the search, the relaxations and the size correction", "known_error": "As it's run here, 23 levels of single acceptors were 0.20 eV from measured ones on average, or 48% of their mean depth, and mostly too deep. It gave no value for 1 more, which may be the harder ones. The tests of the method as it's run here weren't blind: the calculation, and our rules for which values count, were refined after results on those cases had been seen, though nothing was fitted to them. With earlier builds and no larger supercell, a blind test missed our pass mark on 15 acceptors, whose depths were 0.20 eV from measured ones on average (75% of the mean depth), and mostly too large. Localised holes have come out as much as 0.8 eV too deep, which for Zn in Ga₂O₃ was 108% of the measured depth. Formation energies were checked only for 8 interstitial 3d metals in Si, and were 0.43 eV (16%) from measured ones on average, and mostly too low.", "formation_energies": "They are VASP's, all raised by 0.03 eV, which is our DFT code's difference from it on single points at a charge of −1, each with its own elements. That is because VASP's PAW files here are lighter."}, "values": {"host_band_gap_in_HSE06_eV": 6.45, "stable_charges": [1, 0, -1], "transition_levels": [{"charges": "+1/0", "above_valence_band_eV": null, "below_conduction_band_eV": null}, {"charges": "0/-1", "rests_on": "the carrier's orbital in the distorted cell without it, which avoids self-interaction", "above_valence_band_eV": 1.25, "below_conduction_band_eV": 5.2, "kind": "hole localised at the defect"}], "formation_energy_with_fermi_level_at_valence_band_top_eV": {"+1": 3.17, "0": 3.67, "-1": 4.92}, "formation_energy_with_fermi_level_in_mid_gap_eV": 1.7, "growth_for_these_energies": {"favours_the_defect": "most", "chemical_potentials_from_elements_at_0_K_eV": {"Al": -6.64, "Zr": -9.29}, "in_equilibrium_with": ["O₂ gas at 1000 K and 1 bar", "solid SiO₂ from the Materials Project", "solid Al₂SiO₅ from the Materials Project"]}, "unpaired_electrons": {"+1": 0, "0": 1, "-1": 0}, "capture_of_a_carrier": {"charge_before": 0, "captures": "electron", "zero_phonon_line_eV": 5.2, "relaxation_energy_eV": 1.19, "mean_phonon_energy_meV": 74, "huang_rhys_factor": 15.9, "classical_barrier_to_nonradiative_capture_eV": 3.4, "emission_peak_if_radiative_eV": 4.02, "emission_width_at_300_K_eV": 0.74}, "further_charges_may_be_stable": true}, "bader_charges": {"method": "Bader's partition of r²SCAN's density in our DFT code, on VASP's structures and spins, in units of e. They are usually much smaller than formal charges.", "by_the_cell's_charge": {"+1": {"guest": 2.62, "atom_that_it_replaces": 2.77, "nearest_neighbours": [{"element": "O", "count": 6, "mean_charge": -1.49, "in_the_perfect_crystal": -1.52}]}, "−1": {"guest": 2.62, "atom_that_it_replaces": 2.77, "nearest_neighbours": [{"element": "O", "count": 6, "mean_charge": -1.6, "in_the_perfect_crystal": -1.52}]}}}, "second_code": {"method": "Our DFT code repeated the stable states in r²SCAN as single points on VASP's structures and spins, with its own PAW files and its own energies of the elements. It then searched each for a lower electronic state, with the spin free and the atoms held. The structures, the band edges, any change in a larger supercell and any hydrogen-like estimate are taken from the first calculation, so those aren't checked. For a localised carrier only the closed shell at its structure was repeated, since its energy is taken from that.", "levels_above_valence_band": {"(0/−1)": {"VASP_eV": 1.25, "dft_eV": 1.25, "difference_as_percent_of_the_gap": 0.0}}, "formation_energy_from_the_elements_in_mid_gap": {"VASP_eV": 4.31, "dft_eV": 4.34, "difference_as_percent": 0.7}, "search_by_charge": {"+1": "It found no state more than 0.05 eV lower.", "−1": "It found no state more than 0.05 eV lower."}}}, "HSE06": {"method": {"name": "HSE06 supercell at one k-point, with the atoms relaxed from where r²SCAN left them after a search in PBEsol, and corrected for its size, with r²SCAN's changes of energy in a larger supercell of 252 atoms", "program": "Our DFT code, after the semilocal runs in VASP 6.6.1, with our own scripts for the search, the relaxations and the size correction", "known_error": "As it's run here, 22 levels of single acceptors were 0.12 eV from measured ones on average, or 29% of their mean depth. It gave no value for 2 more, which may be the harder ones. The tests of the method as it's run here weren't blind: the calculation, and our rules for which values count, were refined after results on those cases had been seen, though nothing was fitted to them. It usually binds a localised hole less deeply than the study in r²SCAN does."}, "values": {"host_band_gap_eV": 6.46, "stable_charges": [1, -1], "transition_levels": [{"charges": "+1/-1", "above_valence_band_eV": 1.03, "below_conduction_band_eV": 5.43}], "further_charges_may_be_stable": true}}, "DD-RSH-CAM": {"method": {"name": "DD-RSH-CAM supercell at one k-point, with the atoms relaxed from where r²SCAN left them after a search in PBEsol, and corrected for its size, with r²SCAN's changes of energy in a larger supercell of 252 atoms", "program": "Our DFT code, after the semilocal runs in VASP 6.6.1, with our own scripts for the search, the relaxations and the size correction", "known_error": "As it's run here, 20 levels of single acceptors were 0.53 eV from measured ones on average, or 122% of their mean depth, and mostly too deep. We count that as a miss. It gave no value for 4 more, which may be the harder ones. The tests of the method as it's run here weren't blind: the calculation, and our rules for which values count, were refined after results on those cases had been seen, though nothing was fitted to them. Localised holes have come out over 1 eV too deep, which for Li in MgO is over 150% of the measured depth."}, "values": {"host_band_gap_eV": 8.0, "stable_charges": [1, -1], "transition_levels": [{"charges": "+1/-1", "above_valence_band_eV": 2.12, "below_conduction_band_eV": 5.88}], "further_charges_may_be_stable": true}}}, "formation_energy_from_the_elements_in_mid_gap": {"about": "The guest comes from its element at 0 K, and any atom that it replaces returns to its own, so no compound limits their chemical potentials. The Fermi level is in the middle of HSE06's gap, and each method has its own lowest charge there. The elements have r²SCAN's structures and magnetic orders in each method, but for weak moments and moves worth under 0.05 eV, and any change that r²SCAN found in a larger supercell is added in each. Unless it's noted otherwise, the r²SCAN and rev-vdW-DF2 values are VASP's, shifted by our DFT code's difference from it on single points in r²SCAN. The HSE06 value comes from the same code and supercells as its levels, with no dispersion forces. The rev-vdW-DF2 value comes from single points in VASP on r²SCAN's structures and spins, at each charge within 0.5 eV of the lowest in r²SCAN. HSE06's and rev-vdW-DF2's formation energies haven't been checked against measurements. HSE06's value rests on elemental Zr, and a hybrid is poorly suited to a metal with partly filled d bands.", "r²SCAN": {"program": "VASP, shifted towards our DFT code", "charge": -1, "energy_eV": 4.34}, "HSE06": {"program": "our DFT code", "charge": -1, "energy_eV": 4.45, "by_charge_with_fermi_level_at_valence_band_top_eV": {"+1": 5.62, "−1": 7.68}}, "rev-vdW-DF2": {"program": "VASP, shifted towards our DFT code", "charge": -1, "energy_eV": 3.86}, "agreement": {"on_the_sign": "they agree", "spread_eV": 0.59, "spread_as_percent_of_the_mean_size": 14}}, "explaining_quantities": {"about": "These are for the first supercell, and the charges that came out stable, except those whose energy is only an estimate. Each functional relaxes from the last one's structure, and stops once it's predicted to gain under 8 meV more (16 in r²SCAN, after its first step), so distances may be a few hundredths of an Å off its own minimum, or still the last one's. One k-point can split bonds that should be equal, by as much as 6% for a soft centre in a narrow gap, and so a splitting of that size doesn't show a real distortion. A guest's move off its site may be false too. Orbitals are Kohn–Sham ones at the supercell's one k-point, which misses the band edges, and count from that functional's own valence-band top with no correction for the cell's charge, so they aren't transition levels. The nearest atoms needn't all be bonded.", "host_band_edges_on_r²SCAN's_structure_with_the_mean_potentials_aligned": {"r²SCAN": {"valence_band_top_eV": 0.0, "conduction_band_bottom_eV": 5.23}, "HSE06": {"valence_band_top_eV": -0.82, "conduction_band_bottom_eV": 5.63}}, "host_static_permittivity_in_r²SCAN_principal_values": [11.9, 12.6, 12.6], "r²SCAN": {"moments_and_shares": "within VASP's atomic spheres", "nearest_atoms_of_the_replaced_atom_Å": {"O": [2.13, 2.13, 2.13, 2.13, 2.28, 2.28, 2.28, 2.28]}, "by_charge": {"+1": {"nearest_atoms_Å": {"O": [1.88, 1.88, 1.94, 2.0, 2.04, 2.14, 2.67], "Si": [2.63]}, "guest_off_its_site_Å": 0.45, "largest_move_of_a_host_atom_Å": 0.94, "the_cell's_moment_μB": 0, "highest_filled_orbital": {"eV": 0.05, "percent_on_the_guest": 0}, "lowest_empty_orbital": {"eV": 3.18, "percent_on_the_guest": 0}}, "0": {"nearest_atoms_Å": {"O": [1.92, 1.99, 2.0, 2.01, 2.07, 2.08, 2.57], "Si": [2.68]}, "guest_off_its_site_Å": 0.35, "largest_move_of_a_host_atom_Å": 0.31, "percent_of_the_trapped_carrier_on_the_guest": 0}, "-1": {"no_atom_moved_in_this_functional": true, "nearest_atoms_Å": {"O": [1.96, 1.97, 2.06, 2.06, 2.06, 2.07, 2.66, 2.69]}, "guest_off_its_site_Å": 0.28, "largest_move_of_a_host_atom_Å": 0.17, "the_cell's_moment_μB": 0, "highest_filled_orbital": {"eV": 0.15, "percent_on_the_guest": 0}, "lowest_empty_orbital": {"eV": 5.26, "percent_on_the_guest": 0}}}}, "HSE06": {"moments_and_shares": "Hirshfeld's and Voronoi's, in our DFT code", "nearest_atoms_of_the_replaced_atom_Å": {"O": [2.14, 2.14, 2.14, 2.14, 2.27, 2.27, 2.27, 2.27]}, "by_charge": {"+1": {"nearest_atoms_Å": {"O": [1.89, 1.94, 2.01, 2.03, 2.16, 2.69], "Si": [2.62]}, "guest_off_its_site_Å": 0.47, "largest_move_of_a_host_atom_Å": 1.01, "the_cell's_moment_μB": 0, "highest_filled_orbital": {"eV": 0.05, "percent_on_the_guest": 0}, "lowest_empty_orbital": {"eV": 5.59, "percent_on_the_guest": 0}}, "-1": {"nearest_atoms_Å": {"O": [1.97, 1.97, 2.05, 2.05, 2.08, 2.08, 2.66, 2.69]}, "guest_off_its_site_Å": 0.3, "largest_move_of_a_host_atom_Å": 0.16, "the_cell's_moment_μB": 0, "highest_filled_orbital": {"eV": 0.13, "percent_on_the_guest": 0}, "lowest_empty_orbital": {"eV": 6.49, "percent_on_the_guest": 0}}}}, "DD-RSH-CAM": {"moments_and_shares": "Hirshfeld's and Voronoi's, in our DFT code", "nearest_atoms_of_the_replaced_atom_Å": {"O": [2.14, 2.14, 2.14, 2.14, 2.27, 2.27, 2.27, 2.27]}, "by_charge": {"+1": {"nearest_atoms_Å": {"O": [1.84, 1.88, 1.94, 2.02, 2.02, 2.17, 2.71], "Si": [2.61]}, "guest_off_its_site_Å": 0.49, "largest_move_of_a_host_atom_Å": 1.06, "the_cell's_moment_μB": 0, "highest_filled_orbital": {"eV": 0.05, "percent_on_the_guest": 0}, "lowest_empty_orbital": {"eV": 7.59, "percent_on_the_guest": 0}}, "-1": {"nearest_atoms_Å": {"O": [1.97, 1.97, 2.0, 2.01, 2.11, 2.12, 2.72], "Si": [2.69]}, "guest_off_its_site_Å": 0.35, "largest_move_of_a_host_atom_Å": 0.17, "the_cell's_moment_μB": 0, "highest_filled_orbital": {"eV": 0.2, "percent_on_the_guest": 0}, "lowest_empty_orbital": {"eV": 8.02, "percent_on_the_guest": 0}}}}}, "structure": {"host": {"relaxed_in": "r²SCAN", "relaxed_by": "our DFT code", "origin_choice": 2, "cell": {"a": 6.623, "c": 5.988}, "sites": [["Zr", "4a", 0, 0.75, 0.125], ["Si", "4b", 0, 0.25, 0.375], ["O", "16h", 0, 0.066, 0.1958]], "starting_structure": "a measured one from the Crystallography Open Database"}, "defect_in_r²SCAN": {"supercell_vectors_Å": [[6.623, -6.623, 5.988], [6.623, 6.623, 5.988], [-6.623, -6.623, 5.988]], "the_16_nearest_atoms_from_the_guest_by_charge_Å": {"+1": [["O", -0.98, 0.02, 1.6], ["O", -1.71, 0.04, -0.8], ["O", 0.2, -1.92, 0.03], ["O", 0.15, 1.99, 0.01], ["O", 1.44, 0.02, 1.44], ["O", 1.63, 0.35, -1.34], ["Si", 0.29, 0.01, 2.61], ["O", 0.74, 1.07, -2.33], ["O", 0.13, -1.39, -2.52], ["Zr", -3.06, 0.03, 1.14], ["Si", 0.23, -3.18, 1.08], ["Si", 0.2, 3.23, 1.09], ["Si", 0.29, -0.17, -3.46], ["Si", -2.95, 0.01, -1.85], ["O", -3.07, -2.05, 0.68], ["O", -3.07, 2.1, 0.69]], "0": [["O", -1.91, 0.01, -0.09], ["O", 0.06, -1.19, -1.59], ["O", 0.05, 1.21, -1.59], ["O", 2.01, 0.02, -0.01], ["O", 0.06, -1.94, 0.74], ["O", 0.08, 1.94, 0.76], ["O", -1.14, 0.02, 2.3], ["Si", 0.05, 0.01, -2.68], ["O", 1.39, -0.11, 2.53], ["Si", -3.17, 0.01, -1.14], ["Si", -0.01, 0.0, 3.41], ["Si", 3.24, 0.01, -1.1], ["Zr", 0.06, -3.27, -1.13], ["Zr", 0.06, 3.29, -1.14], ["Si", 0.06, -3.17, 1.81], ["Si", 0.06, 3.19, 1.81]], "-1": [["O", 0.0, 1.96, 0.14], ["O", 0.0, -1.96, 0.14], ["O", 1.2, -0.01, 1.67], ["O", -1.21, -0.01, 1.67], ["O", 1.95, 0.0, -0.67], ["O", -1.96, 0.0, -0.67], ["O", 0.0, -1.29, -2.32], ["O", 0.0, 1.3, -2.35], ["Si", 0.0, -0.01, 2.74], ["Si", 0.0, 0.0, -3.27], ["Si", 0.0, 3.21, 1.19], ["Si", 0.0, -3.22, 1.19], ["Zr", 3.27, -0.01, 1.21], ["Zr", -3.28, 0.0, 1.21], ["Si", 3.18, 0.0, -1.74], ["Si", -3.19, 0.0, -1.74]]}}}, "notes": {"on all the methods": ["Charges from +1 to −1 were calculated, in a supercell of 96 atoms whose images lie 11.1 Å apart. There, at one mean-value k-point, away from Γ, VASP relaxed 33 defect structures with PBEsol, and then, with r²SCAN, the best at each charge that the defect held. A relaxation stops, often at its first step in the second functional, once it is predicted to gain under 4 meV more in the first or 8 meV in the second (16 after its first step), and that gain is counted. One that runs out of steps may have up to 50 meV left. The size correction (after Kumagai and Oba) uses a static permittivity of 11.9 to 12.6 by axis. Of the structures in PBEsol, 16 began from random distortions, at charges of +1 and −1, and twelve of these came to no usable end. Where PBEsol left other forms near the best there, the lowest few were relaxed in r²SCAN too. Last, two in PBEsol began from the best structure of a nearby charge. That stage found no clearly lower state that is counted.", "The search didn't go past a charge of +1, at which two O are bonded to each other. Such a state can often take a further hole, so a higher charge may be stable.", "This Al has no valence electron left to give once the defect's charge is −1, so at +1 the further holes are on the host's atoms.", "Only the nearest neighbours are listed, so longer bonds may be left out.", "Every value leaves out spin–orbit coupling, which in r²SCAN hardly changes the host's gap.", "The host was relaxed with its symmetry kept. On a coarser k-mesh that both codes took, VASP's gap with the supercell's PAW files differs from our DFT code's in HSE06 by +0.007 eV (+0.1%), and in DD-RSH-CAM by +0.024 eV (+0.3%).", "DD-RSH-CAM's share of exact exchange comes from the electronic permittivity in r²SCAN, and wasn't made self-consistent. Fitted to the screening in the random-phase approximation on r²SCAN's bands, its inverse range is 1.47 Å⁻¹.", "The search can still miss a lower structure. In 91 settled defects of a random sample, twelve further random starting structures at each charge that they held lowered the least energy at some Fermi level by over 0.1 eV in 11, in r²SCAN's first supercell. The median of those falls was 0.4 eV (17% of the gap), and the largest 1.9 eV. Counting unstable charges too, 27 of 424 states fell by over 0.1 eV. This record's values include no such further random structures.", "To scale any error here, 0.1 eV is 1.6% of this crystal's gap in HSE06. The tests and other runs of ours that the methods' notes cite mostly used earlier builds of the programs."], "on r²SCAN": ["Aligned by the mean electrostatic potential, HSE06's valence-band top lies 0.82 eV below r²SCAN's, and its conduction-band bottom 0.40 eV above r²SCAN's, whose gap is 5.23 eV with the supercell's settings. Unless it is said below, a deep level stays put while those edges move, so its depth changes by that edge's shift.", "With r²SCAN, VASP also relaxed the states that are stable or nearly so in a larger supercell, of 252 atoms whose images lie 14.5 Å apart, and corrected them likewise. That changed their energies by −0.03 eV at +1, −0.07 eV at 0 with the hole trapped and −0.09 eV at −1. The results include those changes, while the structures and the relaxation that follows a capture are the first cell's. Any other charge takes the change of the nearest one that was repeated without a trapped carrier. Counting from the valence-band top, the first cell alone gave (+1/0) unsettled at 0.54 eV; (0/−1) at 1.26 eV.", "The level (+1/0) isn't settled, since if the localised hole comes out too deep, it comes out too near the valence band. The crossing (+1/−1) doesn't depend on that, and lies 0.87 eV above the valence-band top. At the level (0/−1) the hole is localised on a single O (one with 1 Al, 1 Si and 1 Zr neighbours). Its energy is taken from the orbital that it empties, in the distorted cell with that orbital filled, since r²SCAN would spread it out, and moves with the valence-band top from r²SCAN to HSE06.", "At a charge of −1, it has 6 O at 1.96 to 2.07 Å, where Zr had 8 O at 2.14 to 2.27 Å (of which 2 O are now 2.66 to 2.69 Å away), and lies 0.3 Å off the site. At a charge of +1, it has 6 O at 1.88 to 2.14 Å, where Zr had 8 O at 2.14 to 2.27 Å (of which 2 O are now 2.67 to 2.88 Å away), and lies 0.4 Å off the site, and one O atom has moved 0.9 Å off its site, and two O have formed a bond of 1.51 Å. At a charge of 0 the defect has the localised hole. 70% of its orbital is on one O, with 15% in all on two more O nearby. The first O's bond to Si, of 1.62 Å, lengthens by 0.03 Å, its bond to Al, of 2.06 Å, lengthens by 0.84 Å, and its bond to Zr, of 2.12 Å, lengthens by 0.06 Å. The O moves 0.47 Å relative to those neighbours.", "At a charge of 0 the defect can capture an electron from the conduction-band bottom, which frees 5.20 eV. The atoms then move, by 2.0 amu^½ Å in mass-weighted distance, and give 1.19 eV to phonons, so the emission peaks at 4.02 eV. Of that relaxation, 0.34 eV is the correction for the cell's size, mostly for the ions' polarisation beyond it. The motion and its forces are only those within the cell. By the forces that set off that motion, the phonons' mean energy is 74 meV, and so the Huang–Rhys factor is 16. That makes the band 0.70 eV wide at half its height in the cold, and 0.74 eV at 300 K. The two states' parabolas cross 3.4 eV up, which is the classical barrier to capture without light. Any error in HSE06's gap passes into these energies. Stiff modes rule the phonons' mean energy, so the Huang–Rhys factor is a lower bound. The electron is taken from its band's edge, though by this method it first traps itself in this crystal, by 0.57 eV, which would lower the zero-phonon line by as much. In our tests of an earlier version of this method in GaN, emission peaks were 0.15 to 0.9 eV too low, or 4 to 26% of its gap.", "By this method a hole also traps itself in the perfect crystal, by 0.32 eV, so no more than the rest of its depth binds it to the defect.", "These numbers aren't settled, and are only for information. Counted from the valence-band top, the runs put the level (+1/0) at 0.50 eV.", "O₂ is taken as no richer than at 1000 K and 1 bar, and all else is at 0 K. With the Fermi level less than 1.53 eV below the conduction-band bottom its energy is below zero, so it would form until it had pushed the Fermi level back.", "The charge 0 may not be stable, since its hole moves with a band edge that may lie far beyond HSE06's. HSE06 often makes so wide a gap too narrow, by a few tenths of an eV or, in the widest, by over 2 eV, so levels may lie further from one edge or both than is given, and one just inside the true gap may be missed. The edges' error also passes into the formation energies of charged states, and of those with a shallow or localised carrier.", "The chemical potentials rest on energies at 0 K in r²SCAN, by our DFT code, of the elements, the host and any competing phases, each relaxed within its symmetry and searched for lower magnetic states in small cells. Those phases were picked from lists of known and predicted crystals by earlier calculations and learned potentials' estimates, so one may have been missed. Unmeasured cells that seem to be only the host with a little of the guest weren't counted.", "Between the charges +1 and −1 this Al's Bader charge changes by only 0.01 e, so the carriers that make that difference probably lie mostly on the host's atoms."], "on HSE06": ["Our DFT code then relaxed the perfect cell and four of the defect's structures in HSE06, on the same lattice. The perfect cell's atoms moved by up to 0.01 Å, which gained 0.02 eV, and the defect's structures were given the same moves beforehand. The valence-band top and the gap of 6.46 eV are HSE06's by our DFT code for the crystal's own cell, whose atoms were relaxed likewise, but on a k-mesh and with its symmetry kept. That widened the gap by 0.01 eV.", "At each structure's end our DFT code searched for a lower electronic state, with the net spin free. The atoms were held in that search, so it can miss a state that is lower only once they have moved. For the states that count it found none more than 0.03 eV lower.", "With r²SCAN, VASP also relaxed the states that are stable or nearly so in a larger supercell, of 252 atoms whose images lie 14.5 Å apart, and corrected them likewise. That changed their energies by −0.03 eV at +1, −0.07 eV at 0 and −0.09 eV at −1. HSE06 wasn't run in that cell, and its energies at those charges are given the same changes. Any other charge takes the change of the nearest one that was repeated without a trapped carrier. Where its own hole is spread and not trapped, that state takes the change of the one without it.", "As the Fermi level rises through the gap, the defect's charge goes from +1 to −1. (+1/−1) lies 1.03 eV above the valence-band top and 5.43 eV below the conduction-band bottom. It takes more than one electron at once (negative U), and there the charge 0 lies 0.23 eV higher.", "Counting from the valence-band top, the study from r²SCAN's energies, in HSE06's gap of 6.45 eV on r²SCAN's structure, has (+1/0) unsettled at 0.50 eV; (0/−1) at 1.25 eV. That study's energy at a charge of 0 isn't plain r²SCAN's, whose self-interaction tends to spread a carrier. The trapped hole's energy is taken from its orbital, as calculated in the same structure without that carrier.", "At a charge of −1, it has 6 O at 1.97 to 2.08 Å, where Zr had 8 O at 2.14 to 2.27 Å (of which 2 O are now 2.66 to 2.69 Å away), and lies 0.3 Å off the site.", "The defect's own relaxation in HSE06 gained 0.07 eV at +1, 0.02 eV at 0 and 0.01 eV at −1. With self-interaction taken out, the study in r²SCAN traps a hole 1.25 eV from the valence-band top, at a charge of 0. Methods can differ by half an eV or more on such a carrier, even on one structure.", "The following capture's numbers are only for information, and aren't settled, since one of its two states isn't counted as stable. At a charge of 0 the defect can capture an electron from the conduction-band bottom, which frees 5.66 eV. The atoms then move, by 2.1 amu^½ Å in mass-weighted distance, and give 1.26 eV to phonons, so the emission peaks at 4.41 eV. Of that relaxation, 0.34 eV is the correction for the cell's size, mostly for the ions' polarisation beyond it. The motion and its forces are only those within the cell. By the forces that set off that motion, the phonons' mean energy is 76 meV, and so the Huang–Rhys factor is 17. That makes the band 0.73 eV wide at half its height in the cold, and 0.77 eV at 300 K. The two states' parabolas cross 3.9 eV up, which is the classical barrier to capture without light. Any error in HSE06's gap passes into these energies. This capture is at the level (0/−1), 0.80 eV above the valence-band top and 5.66 eV below the conduction-band bottom. That isn't among the levels above, since the state at a charge of 0 misses being stable by 0.23 eV where it comes nearest. In that state, with one unpaired electron and 69% of the atoms' spin on one O, it has 6 O at 1.93 to 2.10 Å, where Zr had 8 O at 2.14 to 2.27 Å (of which 2 O are now 2.59 to 2.90 Å away), and lies 0.4 Å off the site.", "HSE06 often makes so wide a gap too narrow, by a few tenths of an eV or, in the widest, by over 2 eV, so levels may lie further from one edge or both than is given, and one just inside the true gap may be missed."], "on DD-RSH-CAM": ["Our DFT code then relaxed the perfect cell and four of the defect's structures in DD-RSH-CAM, on the same lattice. The perfect cell's atoms moved by up to 0.01 Å, which gained 0.13 eV, and the defect's structures were given the same moves beforehand. The valence-band top and the gap of 8.00 eV are DD-RSH-CAM's by our DFT code for the crystal's own cell, whose atoms were relaxed likewise, but on a k-mesh and with its symmetry kept. That narrowed the gap by 0.01 eV. DD-RSH-CAM's share of exact exchange falls from 100% at short range to 26% at long range, which is the inverse of the crystal's electronic permittivity, and is half way between at 0.3 Å. Where a band edge is made of d levels whose shell isn't full, DD-RSH-CAM's gap can be far too wide: by 1 to 3 eV in the monoxides from MnO to NiO (Liu et al., 2020, J. Phys.: Condens. Matter 32, 015502). In our tests it is 0.7 eV too wide in TiO₂, whose shell is empty, and in LiCoO₂, whose cobalt has no moment, it is 6.5 eV where HSE06 gives 4.2.", "At each structure's end our DFT code searched for a lower electronic state, with the net spin free. The atoms were held in that search, so it can miss a state that is lower only once they have moved. For the states that count it found none more than 0.03 eV lower.", "With r²SCAN, VASP also relaxed the states that are stable or nearly so in a larger supercell, of 252 atoms whose images lie 14.5 Å apart, and corrected them likewise. That changed their energies by −0.03 eV at +1, −0.07 eV at 0 and −0.09 eV at −1. DD-RSH-CAM wasn't run in that cell, and its energies at those charges are given the same changes. Any other charge takes the change of the nearest one that was repeated without a trapped carrier. Where its own hole is spread and not trapped, that state takes the change of the one without it.", "As the Fermi level rises through the gap, the defect's charge goes from +1 to −1. (+1/−1) lies 2.12 eV above the valence-band top and 5.88 eV below the conduction-band bottom. It takes more than one electron at once (negative U), and there the charge 0 lies 0.14 eV higher.", "Counting from the valence-band top, the study from r²SCAN's energies, in HSE06's gap of 6.4 eV, has (+1/0) unsettled at 0.50 eV; (0/−1) at 1.25 eV. That puts (0/−1) 5.20 eV below HSE06's conduction-band bottom. That study's energy at a charge of 0 isn't plain r²SCAN's, whose self-interaction tends to spread a carrier. The trapped hole's energy is taken from its orbital, as calculated in the same structure without that carrier.", "At a charge of −1, it has 6 O at 1.97 to 2.12 Å, where Zr had 8 O at 2.15 to 2.26 Å (of which 2 O are now 2.73 Å away), and lies 0.3 Å off the site. At a charge of +1, it has 6 O at 1.84 to 2.17 Å, where Zr had 8 O at 2.15 to 2.26 Å (of which 2 O are now 2.71 to 2.96 Å away), and lies 0.5 Å off the site, and one O atom has moved 1.1 Å off its site, and two O have formed a bond of 1.43 Å.", "The defect's own relaxation in DD-RSH-CAM gained 0.19 eV at +1, 0.07 eV at 0 and 0.05 eV at −1. With self-interaction taken out, the study in r²SCAN traps a hole 1.25 eV from the valence-band top, at a charge of 0. Methods can differ by half an eV or more on such a carrier, even on one structure.", "The following capture's numbers are only for information, and aren't settled, since one of its two states isn't counted as stable. At a charge of 0 the defect can capture an electron from the conduction-band bottom, which frees 6.02 eV. The atoms then move, by 2.3 amu^½ Å in mass-weighted distance, and give 1.49 eV to phonons, so the emission peaks at 4.53 eV. Of that relaxation, 0.34 eV is the correction for the cell's size, mostly for the ions' polarisation beyond it. The motion and its forces are only those within the cell. By the forces that set off that motion, the phonons' mean energy is 78 meV, and so the Huang–Rhys factor is 19. That makes the band 0.80 eV wide at half its height in the cold, and 0.84 eV at 300 K. The two states' parabolas cross 3.5 eV up, which is the classical barrier to capture without light. Any error in DD-RSH-CAM's gap passes into these energies. This capture is at the level (0/−1), 1.98 eV above the valence-band top and 6.02 eV below the conduction-band bottom. That isn't among the levels above, since the state at a charge of 0 misses being stable by 0.14 eV where it comes nearest. In that state, with one unpaired electron and 80% of the atoms' spin on one O, it has 6 O at 1.92 to 2.14 Å, where Zr had 8 O at 2.15 to 2.26 Å (of which 2 O are now 2.65 to 2.94 Å away), and lies 0.4 Å off the site."]}, "run_times": ["HSE06 single point, with a search for lower states, in our DFT code, 2 runs (96 atoms): 519 to 1,209 s each on 8 vCPUs (Intel Xeon).", "HSE06 relaxation, with a search for lower states, in our DFT code, 6 runs (96 atoms): 445 to 1,415 s each on 8 vCPUs (AMD EPYC, Intel Xeon).", "HSE06 band edges of the host in our DFT code (12 atoms): 14 s on 16 vCPUs (AMD EPYC).", "HSE06 relaxation of the host's own cell in our DFT code (12 atoms): 37 s on 8 vCPUs (Intel Xeon).", "HSE06 band edges of the host in our DFT code (12 atoms): 145 s on 8 vCPUs (Intel Xeon).", "DD-RSH-CAM single point, with a search for lower states, in our DFT code, 2 runs (96 atoms): 309 to 566 s each on 8 vCPUs (AMD EPYC).", "DD-RSH-CAM relaxation, with a search for lower states, in our DFT code, 6 runs (96 atoms): 405 to 2,984 s each on 8 vCPUs (AMD EPYC, Intel Xeon).", "DD-RSH-CAM band edges of the host in our DFT code (12 atoms): 18 s on 16 vCPUs (AMD EPYC).", "DD-RSH-CAM relaxation of the host's own cell in our DFT code (12 atoms): 68 s on 8 vCPUs (AMD EPYC).", "DD-RSH-CAM band edges of the host in our DFT code (12 atoms): 216 s on 8 vCPUs (Intel Xeon).", "HSE06 single point of a reference in our DFT code, 2 runs (1 to 2 atoms): 11 to 41 s each on 8 vCPUs (AMD EPYC).", "r²SCAN single point, with a search for lower states, in our DFT code, 4 runs (96 atoms): 100 to 326 s each on 8 vCPUs (Intel Xeon).", "r²SCAN single point of a reference in our DFT code, 2 runs (1 to 2 atoms): 3 to 8 s each on 8 vCPUs (AMD EPYC)."]}